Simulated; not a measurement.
{"formula": "Y4O4Se3", "space_group": "Amm2", "property": "lattice thermal conductivity", "of": {"temperature_K": 600}, "method": {"name": "the phonons' Boltzmann equation by relaxation times, with three-phonon and isotope scattering, and wave-like tunnelling between branches, on forces from r²SCAN", "program": "The DFT code and phono3py 4.13, with our own scripts for the force constants", "known_error": "In our tests near 300 K, some in PBEsol, crystals that were too anharmonic for this method or had imaginary modes came out at 0.3 to 4 times the measured value."}, "notes": ["The crystal is taken as perfectly ordered, and any mixing of its elements on one kind of site, as in a solid solution, would usually lower the conductivity, and greatly if their masses differ widely.", "An element's sites are numbered in the order in which the structure lists them.", "Wavevectors q are in the reciprocal axes of the conventional cell.", "The remaining notes are on the crystal's structure and ground state.", "The gap in r²SCAN is typically 20 to 30% too narrow, by our tests."], "caution": "Some of these results are doubtful; see the notes after them.", "values": {"conductivity_W_per_m_K": null}, "structure": {"cell": {"a": 8.306, "b": 3.843, "c": 12.414}, "sites": [["Y", "2a", 0, 0, 0], ["Y", "2b", 0.5, 0, 0.016], ["Y", "4c", 0.2378, 0, 0.676], ["O", "2a", 0, 0, 0.5861], ["O", "2b", 0.5, 0, 0.6126], ["O", "4c", 0.2451, 0, 0.0816], ["Se", "2a", 0, 0, 0.3105], ["Se", "4c", 0.3521, 0, 0.3504]], "relaxed_in": "r²SCAN", "starting_structure": "a calculated one from the Alexandria database"}, "ground_state": {"method": "r²SCAN", "program": "dft", "energy_above_hull_meV_per_atom": 1, "magnetic_order": "none"}, "notes_on_the_results": {"notes": ["The conductivity isn't settled, since the fitted force constants give imaginary phonons, among them one of 11i cm⁻¹ at q = (0, 1/2, 1/2) (in the Brillouin zone of Amm2), moving the atoms mostly along a, with 100% of its kinetic energy on Se (65% on Se2 and 35% on Se1), so the crystal may be unstable at 0 K in this method, though the error from the fit or the k-points can be as large in a soft mode.", "With the imaginary modes simply left out, phono3py gives 2.8 W/(m K) at 600 K, as a mean over directions, with principal values from 1.3 to 3.8. That is by relaxation times and tunnelling, and without four-phonon scattering. It may be far off, and counts as no value. In our test in DFT, five real crystals with modes of up to 110i cm⁻¹ came out at 0.3 to 1.9 times their measured conductivities.", "Its harmonic spectrum, by frozen waves, leaves it unsettled whether any mode is imaginary. The lowest came out at 2i cm⁻¹ at q = (0, 1/2, 1/2)."]}, "run_times": {"this_property": ["Drawing of randomly displaced supercells: 2 s on 4 vCPUs (AMD EPYC).", "r²SCAN single point, 130 runs: from 9 s (33 atoms, 24 k-points) to 33 s (55 atoms, 24 k-points) on 16 vCPUs (AMD EPYC), summing to 41 min.", "r²SCAN single point, 2 runs (33 atoms, 2×2×2 k-mesh): 9 to 18 s each on 4 vCPUs (AMD EPYC).", "r²SCAN DFPT permittivity and Born charges with their ground state (11 atoms, 96 k-points, 768-point k-mesh for the density and further k-points of its own for the field's response): 3.4 min on 16 vCPUs (AMD EPYC).", "phono3py, harmonic phonons, after a fit of force constants to given forces (11 atoms, 910 q-points): 53 s on 16 vCPUs (AMD EPYC).", "phono3py, phonon Boltzmann transport by relaxation times with three-phonon scattering, after a fit of force constants to given forces (11 atoms, 910 q-points): 2.5 min on 16 vCPUs (AMD EPYC).", "Together these used 13 vCPU-hours."]}}